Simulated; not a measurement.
{"formula": "Sc3Pd2Ga3", "space_group": "P-62m", "property": "plasma frequency and Fermi velocity", "method": {"name": "r²SCAN", "program": "The DFT code and BoltzTraP2 26.3.1", "known_error": "In our tests on 28 metals, its plasma frequencies missed the measured ones by 13% in the median and were mostly too high, most of all in the magnets Fe and FeSn, at 1.7 and 2.6 times the measured."}, "notes": ["BoltzTraP2 interpolated the bands from 294 irreducible k-points. The sums over the Fermi surface are at 300 K, without spin–orbit coupling. The plasma frequency is Drude's, unscreened. All electrons are taken to have one mean free path λ, which isn't calculated. Correlations that make electrons heavier are left out."], "structure": {"cell": {"a": 7.026, "c": 3.381}, "sites": [["Sc", "3f", 0.404, 0, 0], ["Pd", "2d", "1/3", "2/3", 0.5], ["Ga", "3g", 0.7678, 0, 0.5]], "relaxed_in": "r²SCAN", "starting_structure": "a calculated one from the Alexandria database"}, "values": {"plasma_frequency_eV": 4.02, "rms_fermi_velocity_1e5_m_per_s": 4.48, "resistivity_times_mean_free_path_1e-16_ohm_m2": 14.9, "lowest_plasma_frequency_eV": 2.83, "highest_plasma_frequency_eV": 5.7, "resistivity_times_mean_free_path_along_best_axis_1e-16_ohm_m2": 7.98, "resistivity_times_mean_free_path_along_worst_axis_1e-16_ohm_m2": 26.3}, "ground_state": {"method": "r²SCAN", "program": "dft", "energy_above_hull_meV_per_atom": 77, "magnetic_order": "none"}, "notes_on_the_results": {"notes": ["The plasma frequency is 2.83 eV in the ab plane and 5.70 along c, with a root mean square of 4.02. On their own k-mesh, these sums have 0.56 states per eV and atom at the Fermi level.", "The resistivity times λ is 26.3 × 10⁻¹⁶ Ω m² in the ab plane and 7.98 along c, with a harmonic mean of 14.9."]}, "run_times": {"this_property": ["r²SCAN single point with band energies, 2 runs (8 atoms, 432 k-points): 30 s (bands at 64 k-points) and 40 s (bands at 140 k-points) on 4 vCPUs (AMD EPYC).", "r²SCAN single point with band energies, 3 runs (8 atoms, 432 k-points): from 8 s to 15 s (both of those: bands at 320 k-points) on 16 vCPUs (AMD EPYC), summing to 36 s.", "BoltzTraP2, band interpolation and Boltzmann transport, 3 runs (8 atoms, 6 bands): from 7 s (64 irreducible k-points) to 8 s (294 irreducible k-points) on 4 vCPUs (Intel Xeon), summing to 22 s.", "Together these used 16 vCPU-minutes."]}}